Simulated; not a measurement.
{"formula": "CaMgAu", "space_group": "Pnma", "property": "surface energy and work function", "of": {"face": "(1 0 1)", "termination": "CaAu, with Ca at 0.39 Å beneath it as cut"}, "method": {"name": "r²SCAN on a slab", "program": "dft", "known_error": "In our r²SCAN tests, work functions were 0.2 eV too low on average and up to 0.7 (37 faces of 16 crystals), and five elements' mean surface energies within 21% of measurement; compounds' are untested."}, "notes": ["The surface stress is rough: in our test on one face of a metal, it went from 0.8 to 1.9 N/m with the mesh and the thickness.", "The cut breaks 12.0 Ca–Au (3.13 to 3.16 Å), 12.0 Ca–Mg (3.42 to 3.59 Å), 8.0 Ca–Ca (3.78 Å) and 4.0 Mg–Au (2.87 Å) bonds per nm², for the two new faces together.", "The slab is bare and stoichiometric. A learned potential (PET-OMat) chose its cut and starting positions, from which r²SCAN relaxed it. A reconstruction may have been missed, and no other thickness was tried.", "The values leave out spin–orbit coupling."], "values": {"surface_energy_J_per_m2": 0.75, "work_function_eV": 2.94, "tensile_surface_stress_averaged_over_directions_N_per_m": 0.6, "outer_atoms_move_out_from_slab_middle_A": {"Ca": -0.01, "Au": -0.27}}, "structure": {"cell": {"a": 7.419, "b": 4.383, "c": 8.677}, "sites": [["Ca", "4c", 0.0347, 0.25, 0.1748], ["Mg", "4c", 0.1374, 0.25, 0.5613], ["Au", "4c", 0.2662, 0.25, 0.8737]], "relaxed_in": "r²SCAN", "starting_structure": "a calculated one from the Materials Cloud three-dimensional crystals database, as copied in the data set Massive Atomic Diversity", "slab": {"atoms": 24, "thickness_A": 11.3, "surface_cell": {"a": 4.38, "b": 11.42, "gamma": 90.0}}}, "ground_state": {"method": "r²SCAN", "program": "dft", "energy_above_hull_meV_per_atom": 0, "magnetic_order": "none"}, "run_times": {"this_property": ["The learned potential PET-OMat, first guess at the structure, which DFT may not use (12 atoms): 9 s on 4 vCPUs (Intel Xeon).", "The learned potential PET-OMat, screening and relaxations of candidate slabs, 3 runs (at most 112 atoms): from 35 s (1 face) to 3.3 min (13 faces) on 16 vCPUs (AMD EPYC), summing to 4.7 min.", "r²SCAN relaxation in a fixed cell, 3 runs (24 atoms, cell with vacuum, 4 steps): from 29 s to 57 s (both of those: 45 k-points) on 16 vCPUs (AMD EPYC), summing to 2.0 min.", "r²SCAN single point, 6 runs: from 28 s (12 atoms, 780 k-points) to 74 s (24 atoms, 104 k-points, cell with vacuum) on 16 vCPUs (AMD EPYC), summing to 3.7 min.", "Together these used 2.8 vCPU-hours.", "These runs were for 3 cuts of its faces together."]}}